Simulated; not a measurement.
{"formula": "MgZrZnAl", "space_group": "Pmmm", "property": "relaxed structure and formation energy", "method": {"name": "r²SCAN", "program": "dft", "known_error": "On alloys and other crystals with few anions or none in our tests, it missed measured formation enthalpies by 0.05 eV per atom and volumes by 1.5% on average. Its competing phases and elements may have used any of our builds. Put on one zero, their energies agreed within 0.13 meV per atom in nine of ten, but about one magnetic run in fifty ended in another state."}, "notes": ["A learned potential took the relaxation's first steps, and DFT finished it. No distortion of lower symmetry was looked for, except any that an order of spins or orbitals brings, so the crystal may be unstable against one.", "The hull is built from a list of measured and predicted phases of these elements, in the same method. Most of those were relaxed by a learned potential and then loosely by DFT, which in a few left the potential's cell as it was.", "In our tests the cohesive energies of 22 transition metals missed by 0.4 eV per atom on average, and a compound carries its elements' errors in proportion.", "The states at the Fermi level are averaged over about 0.1 eV.", "Our list of phases has no other structure of this formula, so none was compared."], "values": {"formation_energy_eV_per_atom": -0.332, "energy_above_hull_meV_per_atom": 55, "cohesive_energy_eV_per_atom": 3.45, "band_gap_eV": 0.0, "states_at_fermi_level_per_eV_per_atom": 0.35, "unenhanced_sommerfeld_coefficient_mJ_per_K2_per_mol_of_atoms": 0.82, "density_g_per_cm3": 4.78, "volume_Å3_per_atom": 18.04, "magnetic_order": "none", "dimensions_of_bonding": 3, "is_polar": false, "nearest_neighbours_Å": {"Mg–Zn": 2.89, "Zr–Al": 2.89}, "neighbours": {"Mg": "4 Zn at 2.89 Å, 4 Al at 2.95 Å and 4 Zr at 3.00 Å [cuboctahedron]", "Zr": "4 Al at 2.89 Å, 4 Zn at 2.95 Å and 4 Mg at 3.00 Å [cuboctahedron]", "Zn": "4 Mg at 2.89 Å, 4 Zr at 2.95 Å and 4 Al at 3.00 Å [cuboctahedron]", "Al": "4 Zr at 2.89 Å, 4 Mg at 2.95 Å and 4 Zn at 3.00 Å [cuboctahedron]"}, "lowest_mixture_of_other_formulas": [{"formula": "ZrZnAl", "space_group": "Imma", "share_of_atoms": 0.75, "formation_energy_eV_per_atom": -0.517, "structure_is_by_analogy": true}, {"formula": "Mg", "share_of_atoms": 0.25}], "energy_above_that_mixture_meV_per_atom": 55}, "structure": {"cell": {"a": 4.013, "b": 4.162, "c": 4.321}, "sites": [["Mg", "1a", 0, 0, 0], ["Zr", "1g", 0, 0.5, 0.5], ["Zn", "1f", 0.5, 0.5, 0], ["Al", "1d", 0.5, 0, 0.5]], "relaxed_in": "r²SCAN", "before_relaxation": {"source": "a calculated one from the Alexandria database", "space_group": "Pmmm", "cell": {"a": 4.027, "b": 4.193, "c": 4.344}, "sites": [["Mg", "1a", 0, 0, 0], ["Zr", "1g", 0, 0.5, 0.5], ["Zn", "1f", 0.5, 0.5, 0], ["Al", "1d", 0.5, 0, 0.5]]}}, "notes_on_the_results": {"notes": ["The formation energy is relative to hcp Mg, ω-Zr (lower in r²SCAN than its usual form), hcp Zn and fcc Al.", "No lower state came from starting with parallel or opposed spins."]}, "run_times": {"relaxation_and_ground_state": ["The learned potential PET-MAD, first guess at the structure, which DFT may not use (4 atoms): 13 s on 4 vCPUs (AMD EPYC).", "r²SCAN single point, 9 runs: from 4 s (4 atoms, 128 k-points, spin-polarised) to 12 s (8 atoms, 216 k-points, spin-polarised, light settings) on 4 vCPUs (AMD EPYC), summing to 81 s.", "r²SCAN relaxation (4 atoms, 504 k-points, 5 steps): 11 s on 4 vCPUs (AMD EPYC).", "r²SCAN relaxation (4 atoms, 2,904 k-points, 4 steps): 10 s on 16 vCPUs (AMD EPYC).", "r²SCAN single point with band energies (4 atoms, 588 k-points, bands at 498 k-points): 11 s on 4 vCPUs (AMD EPYC).", "Together these used 10 vCPU-minutes."]}}